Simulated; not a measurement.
{"formula": "Co(H3PO4)2(H2PO4)2", "space_group": "P-1", "property": "refractive index and optical absorption", "method": {"name": "r²SCAN+U+rVV10 by independent particles, moved to HSE06's gap, without excitons, local fields, phonons or spin–orbit coupling", "program": "dft", "known_error": "We have no test on magnets, and in our tests on 54 other crystals with direct gaps over 1.2 eV, it missed the refractive index measured below the gap by 3% on average."}, "notes": ["In a magnet one shift for all transitions is crude, and those within an ion's own shell, which colour many such crystals, are missing. Local fields would lower the index and the absorption most for light polarised perpendicular to its chains.", "The onsets share the error of HSE06's gap. In our tests on 44 magnetic insulators of 3d metals, HSE06 missed the measured gap, mostly an edge of absorption, by 0.7 eV on average, and was usually too wide.", "Coordinates of k are in the reciprocal axes of the conventional cell.", "The remaining notes are on the crystal's structure and ground state.", "In our tests on oxides, the gap in r²SCAN with a U missed measured ones by 0.5 eV on average, and was about as often too wide as too narrow.", "r²SCAN+U+rVV10 can choose the wrong magnetic order, or give one to a crystal that really has none."], "caution": "The crystal's structure or ground state is in some doubt; see the notes after the results.", "values": {"refractive_index_at_long_wavelengths": 1.57, "electronic_permittivity": 2.47, "refractive_index_at_589_nm": 1.58, "refractive_index_at_589_nm_by_polarisation": {"at 34° from c": 1.55, "at 23° from b": 1.59, "at 30° from a": 1.6}, "birefringence_at_long_wavelengths": 0.058, "birefringence_at_589_nm": 0.059, "abbe_number": 83, "onset_of_direct_absorption_at_1_per_μm_eV": 6.32, "onset_above_band_gap_eV": 1.29, "onset_of_direct_absorption_at_10_per_μm_eV": 8.23, "direct_absorption_at_589_nm_per_μm": 0, "efficiency_of_an_ideal_solar_cell_0.5_μm_thick_by_direct_absorption_percent": 0.0}, "structure": {"cell": {"a": 5.249, "b": 7.114, "c": 7.97, "alpha": 100.24, "beta": 97.46, "gamma": 92.47}, "sites": [["Co", "1a", 0, 0, 0], ["H", "2i", 0.0135, 0.6343, 0.7596], ["H", "2i", 0.2288, 0.1338, 0.5762], ["H", "2i", 0.3473, 0.3206, 0.9622], ["H", "2i", 0.3659, 0.9095, 0.2643], ["H", "2i", 0.3999, 0.4199, 0.3597], ["P", "2i", 0.0494, 0.3262, 0.7506], ["P", "2i", 0.433, 0.828, 0.7705], ["O", "2i", 0.0965, 0.495, 0.2762], ["O", "2i", 0.106, 0.2333, 0.5667], ["O", "2i", 0.107, 0.8119, 0.1734], ["O", "2i", 0.1617, 0.8189, 0.8164], ["O", "2i", 0.3073, 0.3972, 0.8683], ["O", "2i", 0.3512, 0.1662, 0.0825], ["O", "2i", 0.4443, 0.6503, 0.6244], ["O", "2i", 0.467, 0.0108, 0.6875]], "relaxed_in": "r²SCAN+U+rVV10 (U = 2.3 eV on Co)", "starting_structure": "a calculated one from the Materials Project"}, "ground_state": {"method": "r²SCAN+U+rVV10", "program": "dft", "energy_above_hull_meV_per_atom": 0, "magnetic_order": "ferromagnetic", "kind_of_order_is_decided_in_this_method": false}, "notes_on_the_results": {"notes": ["Every transition is moved up by 1.13 eV, which makes the least direct gap 5.04 eV, as in HSE06. That is also its band gap, to within 0.02 eV.", "The transition across r²SCAN+U+rVV10's least direct gap, at the zone-boundary point k = (0.5, −0.5, 0), is forbidden or nearly so: its Kane energy 2|p|²/m is under 0.01 eV. No transition at that point up to 3.0 eV higher has a mean Kane energy of 1 eV.", "Direct absorption that is under 1 per μm, but can still matter in a thick piece, begins at the least direct gap of 5.04 eV.", "Some polarisation reaches 1 per μm at 6.30 eV, and at 6.50 eV all of them do, a spread of 0.21 eV. The first polarisation lies at 43° from a and the last at 47° from b, 77° apart.", "Up to 12 eV, the mean ε₂, smoothed, has a peak of 0.19 at 6.5 eV.", "The remaining notes are on the crystal's structure and ground state.", "The magnetic order is undecided, since the lowest states are too close to rank with confidence."]}, "run_times": {"this_property": ["HSE06 single point with band energies (31 atoms, 24 k-points, bands at 6 k-points, spin-polarised): 1.9 min on 16 vCPUs (AMD EPYC).", "r²SCAN+U+rVV10 single point with independent-particle optics, 2 runs (31 atoms, 150 k-points, spin-polarised): 2.1 min (1 k-point for the optics, 52 empty bands) and 16 min (78 empty bands) on 16 vCPUs (AMD EPYC).", "Together these used 5.2 vCPU-hours."]}}